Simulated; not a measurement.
{"formula": "BaYCuO3", "space_group": "Cmcm", "property": "infrared spectrum", "method": {"name": "r²SCAN, from the harmonic vibrations at Γ and the Born charges", "program": "dft", "known_error": "In our tests of r²SCAN on 200 measured infrared and Raman lines of 41 crystals, half of the frequencies were within 1.6% and nine in ten within 7%, soft ones worst, but no intensity was compared with a measurement."}, "notes": ["By symmetry, the optical modes are 5Ag + 4B1g + B2g + 5B3g, seen in Raman spectra alone; 6B1u + 6B2u + 4B3u, seen in infrared spectra alone; and 2Au, seen in neither.", "Only a few kinds of bond are examined in naming a mode's motion, so it may also stretch others.", "The lines are at their harmonic, transverse frequencies. Stability away from Γ wasn't calculated. Intensities are areas, averaged over directions and for a mole of the formula as it's written. A relative one has the largest as 100, and is null where symmetry forbids the line. Brackets give the direction of the field that is absorbed. Only the main shares of the kinetic energy are given.", "The remaining notes are on the crystal's structure and ground state.", "r²SCAN binds monovalent Cu in oxides too weakly against divalent Cu and the metal, by about 0.1 eV for each Cu atom in our test against measurement. So it makes Cu₂O unstable against CuO and Cu, though the real one is stable.", "r²SCAN puts Cu's and Ag's filled d levels too high, so such a compound's gap is typically 0.8 to 1.5 eV too narrow, and can close."], "caution": "Some of these results are doubtful; see the notes after them.", "structure": {"cell": {"a": 3.701, "b": 13.165, "c": 8.389}, "sites": [["Ba", "4c", 0, 0.3061, 0.25], ["Y", "4a", 0, 0, 0], ["Cu", "4c", 0, 0.606, 0.25], ["O", "4c", 0, 0.9373, 0.25], ["O", "8f", 0, 0.3902, 0.5354]], "relaxed_in": "r²SCAN", "starting_structure": "a calculated one from the Alexandria database"}, "values": {"infrared_active_lines": 16, "strongest_line_cm-1": 246, "its_intensity_km_per_mol": 1000, "total_intensity_km_per_mol": 3739, "highest_polar_longitudinal_frequency_cm-1": 720, "lines": [{"frequency_cm-1": 12, "symmetry": "B1u (∥ c)", "relative_intensity": 2, "raman_active": false, "kinetic_energy": "Y 39%, Ba 27%, O 27%"}, {"frequency_cm-1": 76, "symmetry": "B1g", "relative_intensity": null, "raman_active": true, "kinetic_energy": "Ba 97%"}, {"frequency_cm-1": 97, "symmetry": "B3g", "relative_intensity": null, "raman_active": true, "kinetic_energy": "Ba 78%, Cu 15%"}, {"frequency_cm-1": 99, "symmetry": "B3u (∥ a)", "relative_intensity": 1, "raman_active": false, "kinetic_energy": "Ba 56%, Y 20%, Cu 18%"}, {"frequency_cm-1": 103, "symmetry": "Au", "relative_intensity": null, "raman_active": false, "kinetic_energy": "Y 82%, O 18%"}, {"frequency_cm-1": 104, "symmetry": "Ag", "relative_intensity": null, "raman_active": true, "kinetic_energy": "Ba 69%, Cu 29%"}, {"frequency_cm-1": 122, "symmetry": "B2u (∥ b)", "relative_intensity": 3, "raman_active": false, "kinetic_energy": "Cu 52%, Ba 25%", "motion": "shifts CuO₂ groups"}, {"frequency_cm-1": 125, "symmetry": "B1g", "relative_intensity": null, "raman_active": true, "kinetic_energy": "Cu 96%", "motion": "shifts CuO₂ groups"}, {"frequency_cm-1": 141, "symmetry": "Ag", "relative_intensity": null, "raman_active": true, "kinetic_energy": "Cu 70%, Ba 28%", "motion": "shifts CuO₂ groups"}, {"frequency_cm-1": 144, "symmetry": "B3u (∥ a)", "relative_intensity": 10, "raman_active": false, "kinetic_energy": "Cu 55%, Y 45%"}, {"frequency_cm-1": 148, "symmetry": "B1u (∥ c)", "relative_intensity": 3, "raman_active": false, "kinetic_energy": "Y 32%, Ba 32%, O 31%"}, {"frequency_cm-1": 161, "symmetry": "B2u (∥ b)", "relative_intensity": 4, "raman_active": false, "kinetic_energy": "Y 43%, Cu 21%, O 18%"}, {"frequency_cm-1": 162, "symmetry": "B3g", "relative_intensity": null, "raman_active": true, "kinetic_energy": "Cu 56%, O 22%, Ba 21%", "motion": "shifts CuO₂ groups"}, {"frequency_cm-1": 199, "symmetry": "B1u (∥ c)", "relative_intensity": 22, "raman_active": false, "kinetic_energy": "Y 47%, Cu 39%"}, {"frequency_cm-1": 210, "symmetry": "Au", "relative_intensity": null, "raman_active": false, "kinetic_energy": "O 82%, Y 18%", "motion": "turns CuO₂ groups"}, {"frequency_cm-1": 233, "symmetry": "B2u (∥ b)", "relative_intensity": 9, "raman_active": false, "kinetic_energy": "Y 73%"}, {"frequency_cm-1": 236, "symmetry": "B1u (∥ c)", "relative_intensity": 1, "raman_active": false, "kinetic_energy": "O 50%, Y 50%", "motion": "stretches Y–O"}, {"frequency_cm-1": 246, "symmetry": "B3u (∥ a)", "relative_intensity": 100, "raman_active": false, "kinetic_energy": "O 82%", "motion": "turns CuO₂ groups"}, {"frequency_cm-1": 264, "symmetry": "B2g", "relative_intensity": null, "raman_active": true, "kinetic_energy": "O 100%", "motion": "turns CuO₂ groups"}, {"frequency_cm-1": 276, "symmetry": "B2u (∥ b)", "relative_intensity": 5, "raman_active": false, "kinetic_energy": "O 73%, Y 20%", "motion": "stretches Y–O"}, {"frequency_cm-1": 292, "symmetry": "B1g", "relative_intensity": null, "raman_active": true, "kinetic_energy": "O 95%"}, {"frequency_cm-1": 302, "symmetry": "B3u (∥ a)", "relative_intensity": 6, "raman_active": false, "kinetic_energy": "O 97%"}, {"frequency_cm-1": 304, "symmetry": "Ag", "relative_intensity": null, "raman_active": true, "kinetic_energy": "O 98%"}, {"frequency_cm-1": 310, "symmetry": "B1g", "relative_intensity": null, "raman_active": true, "kinetic_energy": "O 98%", "motion": "turns CuO₂ groups"}, {"frequency_cm-1": 343, "symmetry": "B3g", "relative_intensity": null, "raman_active": true, "kinetic_energy": "O 100%", "motion": "turns CuO₂ groups"}, {"frequency_cm-1": 350, "symmetry": "B2u (∥ b)", "relative_intensity": 73, "raman_active": false, "kinetic_energy": "O 76%, Y 24%", "motion": "stretches Y–O"}, {"frequency_cm-1": 384, "symmetry": "B1u (∥ c)", "relative_intensity": 80, "raman_active": false, "kinetic_energy": "O 92%", "motion": "stretches Y–O"}, {"frequency_cm-1": 410, "symmetry": "Ag", "relative_intensity": null, "raman_active": true, "kinetic_energy": "O 98%", "motion": "bends CuO₂ groups"}, {"frequency_cm-1": 519, "symmetry": "B3g", "relative_intensity": null, "raman_active": true, "kinetic_energy": "O 96%", "motion": "stretches Y–O"}, {"frequency_cm-1": 611, "symmetry": "Ag", "relative_intensity": null, "raman_active": true, "kinetic_energy": "O 100%", "motion": "stretches Cu–O symmetrically"}, {"frequency_cm-1": 650, "symmetry": "B2u (∥ b)", "relative_intensity": 0, "raman_active": false, "kinetic_energy": "O 98%", "motion": "stretches Cu–O symmetrically"}, {"frequency_cm-1": 651, "symmetry": "B1u (∥ c)", "relative_intensity": 54, "raman_active": false, "kinetic_energy": "O 73%, Cu 27%", "motion": "stretches Cu–O antisymmetrically"}, {"frequency_cm-1": 661, "symmetry": "B3g", "relative_intensity": null, "raman_active": true, "kinetic_energy": "O 75%, Cu 25%", "motion": "stretches Cu–O antisymmetrically"}]}, "ground_state": {"method": "r²SCAN", "program": "dft", "energy_above_hull_meV_per_atom": 83, "magnetic_order": "none"}, "notes_on_the_results": {"notes": ["The second strongest line, at 384 cm⁻¹, is 80% as strong as the strongest, so a small error could make them change places.", "The Born charges, as means over directions and each element's atoms, are 2.77 for Ba, 3.79 for Y, 0.38 for Cu and −2.31 for O. A line's dipole needn't follow from the mean Born charges, since their principal values run from 2.94 to 4.32 for Y, from −0.20 to 1.27 for Cu and from −3.09 to −1.63 for O.", "The polar mode at 12 cm⁻¹ is so soft that a small error in the forces would move it far.", "The lowest vibration at Γ, at 12 cm⁻¹, is too near zero to tell whether the crystal would distort."]}, "run_times": {"this_property": ["r²SCAN DFPT Γ-point phonons, permittivity and Born charges with their ground state (12 atoms, 48 k-points, further k-points of its own for the field's response): 34 s on 16 vCPUs (Intel Xeon).", "r²SCAN DFPT Γ-point phonons with their ground state (12 atoms, 240 k-points): 88 s on 16 vCPUs (Intel Xeon).", "Together these used 33 vCPU-minutes."]}}